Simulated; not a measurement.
{"material": "amorphous SiO₂/largely crystalline HfO₂ with an oxide layer of 50% Be and 50% Sn", "family": "dipole layers between amorphous silica and largely crystalline hafnia", "design": {"dopant": "Sn", "codopant": "Be", "share": 50}, "added_cations_1e14_per_cm2": {"Be": 3.63, "Sn": 3.63}, "method": "Learned potentials made this structure. NEP89 quenched the two films, and PET-MAD relaxed them, and then, with every mass set to 25 u, melted the middle of the stack at 5000 K, held it at 3200 K for 4.5 ps, cooled it to 1400 K in 9 ps and then to 100 K, and relaxed it. r²SCAN at 500 eV (PAW, Γ point, dipole correction) then relaxed it for up to 12 steps, towards 0.12 eV/Å. Atoms tagged 0 stayed where the potentials put them, and those tagged 2 moved as one body. The undoped stacks' and crystalline oxides' values were calculated beforehand in the DFT code, with the same PAW files. A threshold shift is the vacuum step of a blank, which is the same stack with a layer of HfO₂, less this stack's.", "check_against_measurements": "This method missed its check: for six elements, differences between mean shifts were 0.32 V off, where 0.25 was allowed and predicting no change gives 0.44. That supports a large change's direction, and not its size. The other quantities are unchecked. No measured shift was compared for Be. No measured shift was compared for Sn.", "limits": "There is no silicon channel, gate metal or fixed charge, and the layer was put at the interface by hand. The potentials have no explicit long-range electrostatics. PET-MAD's energies favour large dipoles more than r²SCAN's do, so it probably exaggerates differences between layers. The slab's free faces can set its gap. The melt's height is fixed by an assumed volume for each oxide, which the added thickness mostly repeats.", "note": "This is one small glass. Its step scatters from glass to glass by 0.6 to 1.2 V, depending on the layer, so only the mean of many is a prediction. A state's shares are as the DFT code divides it among the atoms, and another division would give other shares.", "zero_of_the_shifts": "The blank only adds HfO₂ to HfO₂, which should shift nothing, yet its vacuum step lies 0.26 ± 0.05 V from that of the stack with no layer, for an unknown cause. So the zero of these shifts is unsure by about that much, and those from the blank were mostly more negative than the measured ones.", "threshold_shift_of_all_cells_V": {"mean": -0.002, "standard_error": 0.074, "cells": 120, "mean_from_the_stack_with_no_layer": 0.257}, "r2SCAN": {"vacuum_step_hafnia_less_silica_eV": -2.262, "slab_gap_eV": 3.362, "highest_filled_state_shares": {"Si": 0.04, "O": 0.94, "Hf": 0.0, "Sn": 0.0, "Be": 0.02}, "lowest_empty_state_shares": {"Si": 0.03, "O": 0.56, "Hf": 0.04, "Sn": 0.36, "Be": 0.01}, "threshold_shift_V": 0.782, "largest_force_left_eV_per_angstrom": 0.102, "dopants": {"Be": {"effective_coordination_number": 2.95, "oxygen_bond_angstrom": 1.547, "share_of_its_oxygens_on_Si": 0.75, "share_of_its_oxygens_on_Hf": 0.17}, "Sn": {"effective_coordination_number": 5.08, "oxygen_bond_angstrom": 2.026, "share_of_its_oxygens_on_Si": 0.41, "share_of_its_oxygens_on_Hf": 0.47}}, "Si_O_Si_bridges": 42, "oxygens_on_one_Si": 12, "O_O_bonds": 0}, "structure_from_the_learned_potentials": {"cell_angstrom": [10.5, 10.5, 28.0], "elements": "Si O Si O O O O O O Si O O Si O O O Si O O O Si O O O Si O O O O O Si O Si Si Si Si Si Si O O O O O Si Si O O O Si O O Si O Si Si O O Si O Si O O O O Si O O O O O Si O O Hf O O O O O O O O Hf Hf O Hf O O Hf O O O O O O O O O Hf Hf Hf Hf Hf Hf Hf O Hf O O O O O Hf Hf Hf Hf O O O Hf O O O Hf O O O Hf O O O O O Hf Hf O O O O Hf O Hf O O O O O Sn Be Sn Be O Sn Sn Be O O O O O O Be O O", "tags": "00101001100001000111111100000101000011100011011011010110011001000110111021122122111211212121211222121211122111121121221122221122221212211212122111111111111111111111", "positions_angstrom": [[4.132, 8.754, 5.723], [2.688, 8.373, 5.021], [2.319, 9.862, 11.639], [7.721, 10.191, 6.084], [7.74, 0.214, 11.186], [3.812, 10.216, 6.33], [1.936, 1.716, 5.841], [4.079, 2.744, 10.016], [6.731, 4.586, 15.65], [5.612, 3.394, 6.434], [0.353, 2.418, 7.931], [10.269, 0.332, 6.437], [8.254, 7.881, 8.258], [9.42, 2.697, 10.134], [8.756, 3.938, 7.693], [3.432, 5.638, 8.141], [9.342, 2.672, 8.524], [2.734, 0.367, 10.473], [5.894, 8.473, 10.867], [3.284, 5.435, 15.731], [4.463, 7.849, 11.062], [5.791, 4.84, 10.275], [8.067, 1.75, 15.679], [1.349, 6.509, 9.844], [0.407, 1.832, 6.392], [3.043, 1.366, 8.11], [9.001, 9.326, 8.241], [4.945, 4.82, 6.011], [0.233, 7.231, 5.342], [3.61, 8.87, 12.145], [9.237, 6.753, 5.781], [3.572, 7.752, 9.711], [8.638, 3.799, 6.066], [2.546, 6.866, 8.766], [3.883, 5.871, 6.586], [1.753, 7.31, 5.868], [0.946, 7.174, 11.289], [5.7, 0.559, 13.74], [6.648, 2.412, 10.323], [9.83, 2.774, 5.565], [2.514, 5.866, 5.691], [5.71, 3.415, 8.039], [9.294, 4.558, 11.787], [0.617, 1.151, 13.448], [7.04, 8.724, 5.865], [4.66, 6.446, 11.885], [0.291, 2.349, 12.378], [8.46, 1.379, 8.046], [5.546, 3.373, 9.642], [0.989, 1.6, 14.948], [4.424, 7.41, 6.611], [8.854, 5.99, 12.326], [5.634, 8.903, 5.06], [5.917, 5.409, 11.787], [9.417, 2.962, 11.727], [9.16, 6.843, 7.404], [8.917, 5.226, 5.353], [3.773, 1.202, 9.552], [8.076, 7.35, 9.708], [3.354, 1.25, 6.542], [6.888, 8.104, 7.386], [9.879, 7.081, 11.73], [7.098, 3.296, 5.769], [4.581, 2.198, 6.03], [8.854, 0.055, 7.196], [9.725, 0.253, 13.488], [5.402, 0.894, 12.173], [1.863, 7.658, 7.488], [8.239, 2.361, 12.744], [7.297, 6.402, 11.851], [6.331, 0.87, 10.806], [8.114, 7.74, 5.118], [9.141, 1.568, 22.925], [6.945, 1.565, 17.438], [5.61, 1.922, 14.622], [6.332, 1.565, 22.975], [9.142, 5.07, 22.923], [5.187, 8.482, 19.167], [1.402, 3.316, 21.163], [3.897, 8.566, 22.926], [5.158, 5.203, 18.799], [0.072, 5.223, 18.727], [1.257, 8.636, 17.426], [10.436, 10.315, 22.552], [8.076, 5.092, 19.357], [3.921, 3.416, 18.835], [3.892, 1.573, 22.921], [10.163, 7.25, 17.116], [7.769, 1.567, 21.452], [7.894, 1.372, 19.252], [3.933, 6.816, 20.966], [2.43, 10.381, 17.35], [9.148, 8.568, 22.926], [5.538, 2.918, 17.797], [8.421, 8.45, 15.146], [3.889, 5.07, 22.927], [6.331, 5.066, 22.976], [3.927, 3.323, 20.966], [6.757, 4.889, 17.597], [5.186, 6.817, 22.552], [6.526, 8.562, 17.729], [2.52, 5.068, 21.45], [9.583, 3.437, 18.826], [9.216, 6.84, 18.845], [3.91, 6.85, 18.787], [6.652, 3.317, 21.162], [10.439, 6.817, 22.547], [0.175, 3.361, 17.063], [6.088, 4.32, 12.909], [5.482, 0.04, 17.667], [8.815, 5.922, 13.924], [9.178, 3.316, 20.968], [1.546, 4.927, 17.156], [1.187, 1.593, 16.931], [7.769, 5.067, 21.452], [3.874, 10.242, 18.834], [9.181, 10.315, 20.968], [1.082, 5.067, 22.973], [7.608, 6.775, 17.517], [9.336, 10.337, 18.805], [1.082, 1.566, 22.979], [6.338, 8.568, 22.977], [6.655, 10.316, 21.16], [5.181, 3.317, 22.55], [5.055, 7.214, 16.976], [3.946, 7.483, 14.485], [6.657, 6.818, 21.165], [5.189, 10.315, 22.55], [1.405, 10.317, 21.164], [3.932, 10.314, 20.969], [7.947, 8.604, 19.296], [9.182, 6.818, 20.966], [0.047, 1.512, 18.78], [2.524, 8.568, 21.452], [2.518, 1.567, 21.453], [3.161, 1.568, 19.366], [2.7, 5.047, 19.229], [1.408, 6.819, 21.158], [0.02, 8.703, 19.025], [10.432, 3.316, 22.552], [7.9, 10.13, 17.235], [7.773, 8.567, 21.453], [1.088, 8.565, 22.975], [2.672, 8.612, 19.265], [4.747, 9.962, 14.369], [1.082, 8.104, 15.097], [8.054, 3.348, 17.616], [8.771, 10.371, 15.284], [4.312, 6.64, 15.759], [9.79, 7.057, 15.198], [4.128, 8.794, 13.755], [7.265, 0.036, 13.783], [7.049, 3.221, 14.285], [2.189, 6.508, 14.386], [7.154, 7.676, 10.783], [1.8, 6.456, 12.465], [0.684, 5.479, 15.318], [2.288, 6.914, 17.5], [1.834, 0.218, 12.903], [10.37, 10.324, 16.766], [5.223, 0.425, 9.631], [8.238, 0.553, 12.624], [1.22, 8.781, 11.185], [2.631, 3.156, 17.288]]}, "structure_after_r2SCAN": {"cell_angstrom": [10.5, 10.5, 28.0], "elements": "Si O Si O O O O O O Si O O Si O O O Si O O O Si O O O Si O O O O O Si O Si Si Si Si Si Si O O O O O Si Si O O O Si O O Si O Si Si O O Si O Si O O O O Si O O O O O Si O O Hf O O O O O O O O Hf Hf O Hf O O Hf O O O O O O O O O Hf Hf Hf Hf Hf Hf Hf O Hf O O O O O Hf Hf Hf Hf O O O Hf O O O Hf O O O Hf O O O O O Hf Hf O O O O Hf O Hf O O O O O Sn Be Sn Be O Sn Sn Be O O O O O O Be O O", "tags": "00101001100001000111111100000101000011100011011011010110011001000110111021122122111211212121211222121211122111121121221122221122221212211212122111111111111111111111", "positions_angstrom": [[4.132, 8.754, 5.723], [2.688, 8.373, 5.021], [2.237, 9.912, 11.587], [7.721, 10.191, 6.084], [7.653, 0.296, 11.15], [3.812, 10.216, 6.33], [1.936, 1.716, 5.841], [4.016, 2.814, 10.005], [6.538, 4.742, 15.496], [5.612, 3.394, 6.434], [0.353, 2.418, 7.931], [10.269, 0.332, 6.437], [8.254, 7.881, 8.258], [9.398, 2.671, 10.121], [8.756, 3.938, 7.693], [3.432, 5.638, 8.141], [9.342, 2.672, 8.524], [2.66, 0.435, 10.449], [5.844, 8.528, 10.87], [3.172, 5.524, 15.603], [4.412, 7.906, 11.057], [5.677, 4.937, 10.222], [8.1, 1.906, 15.535], [1.306, 6.526, 9.806], [0.407, 1.832, 6.392], [3.043, 1.366, 8.11], [9.001, 9.326, 8.241], [4.945, 4.82, 6.011], [0.233, 7.231, 5.342], [3.548, 8.961, 12.1], [9.237, 6.753, 5.781], [3.535, 7.781, 9.707], [8.638, 3.799, 6.066], [2.546, 6.866, 8.766], [3.883, 5.871, 6.586], [1.753, 7.31, 5.868], [0.876, 7.217, 11.224], [5.625, 0.691, 13.746], [6.591, 2.525, 10.332], [9.83, 2.774, 5.565], [2.514, 5.866, 5.691], [5.71, 3.415, 8.039], [9.248, 4.644, 11.619], [0.55, 1.241, 13.359], [7.04, 8.724, 5.865], [4.59, 6.512, 11.9], [0.272, 2.481, 12.336], [8.46, 1.379, 8.046], [5.478, 3.45, 9.624], [0.904, 1.699, 14.855], [4.424, 7.41, 6.611], [8.77, 6.027, 12.238], [5.634, 8.903, 5.06], [5.823, 5.46, 11.747], [9.39, 3.052, 11.676], [9.16, 6.843, 7.404], [8.917, 5.226, 5.353], [3.724, 1.266, 9.56], [8.045, 7.373, 9.714], [3.354, 1.25, 6.542], [6.888, 8.104, 7.386], [9.822, 7.148, 11.745], [7.098, 3.296, 5.769], [4.581, 2.198, 6.03], [8.854, 0.055, 7.196], [9.65, 0.364, 13.358], [5.338, 1.096, 12.2], [1.863, 7.658, 7.488], [8.204, 2.477, 12.684], [7.21, 6.437, 11.809], [6.261, 0.994, 10.816], [8.114, 7.74, 5.118], [8.884, 1.711, 22.705], [6.715, 1.71, 17.126], [5.633, 1.995, 14.751], [6.075, 1.708, 22.755], [8.885, 5.213, 22.702], [4.931, 8.629, 18.977], [1.145, 3.459, 20.943], [3.64, 8.709, 22.706], [4.913, 5.338, 18.64], [-0.182, 5.372, 18.508], [1.047, 8.768, 17.252], [10.179, 10.458, 22.331], [7.833, 5.238, 19.149], [3.712, 3.544, 18.634], [3.635, 1.716, 22.701], [9.932, 7.43, 16.903], [7.512, 1.71, 21.232], [7.634, 1.49, 18.996], [3.676, 6.958, 20.746], [2.246, 10.488, 17.139], [8.89, 8.711, 22.705], [5.343, 3.056, 17.645], [8.366, 8.559, 14.779], [3.632, 5.213, 22.706], [6.074, 5.209, 22.756], [3.67, 3.466, 20.746], [6.525, 5.051, 17.438], [4.929, 6.96, 22.332], [6.287, 8.712, 17.553], [2.263, 5.211, 21.23], [9.336, 3.567, 18.612], [8.995, 6.995, 18.626], [3.679, 6.984, 18.582], [6.395, 3.46, 20.942], [10.182, 6.96, 22.327], [-0.016, 3.484, 16.9], [5.996, 4.313, 12.812], [5.276, 0.183, 17.494], [8.7, 5.863, 13.835], [8.921, 3.458, 20.748], [1.347, 5.034, 17.001], [1.029, 1.727, 16.822], [7.512, 5.21, 21.231], [3.65, 10.382, 18.626], [8.924, 10.458, 20.748], [0.825, 5.21, 22.753], [7.398, 6.935, 17.319], [9.087, 10.476, 18.6], [0.824, 1.709, 22.759], [6.081, 8.711, 22.757], [6.398, 10.459, 20.939], [4.924, 3.46, 22.329], [4.878, 7.306, 16.832], [3.835, 7.606, 14.389], [6.4, 6.961, 20.945], [4.932, 10.458, 22.33], [1.148, 10.46, 20.943], [3.674, 10.456, 20.748], [7.694, 8.765, 19.091], [8.924, 6.961, 20.745], [-0.194, 1.643, 18.61], [2.267, 8.711, 21.232], [2.261, 1.71, 21.232], [2.878, 1.704, 19.136], [2.453, 5.168, 19.007], [1.151, 6.962, 20.937], [-0.227, 8.834, 18.843], [10.175, 3.458, 22.332], [7.675, 10.233, 16.968], [7.516, 8.71, 21.233], [0.831, 8.708, 22.754], [2.425, 8.754, 19.054], [4.662, 10.084, 14.338], [0.958, 8.212, 14.923], [7.821, 3.5, 17.406], [8.687, 10.461, 15.132], [4.202, 6.709, 15.605], [9.672, 7.15, 14.979], [4.037, 8.924, 13.694], [7.181, 0.167, 13.714], [7.04, 3.342, 14.215], [2.091, 6.615, 14.286], [7.089, 7.721, 10.756], [1.752, 6.493, 12.375], [0.554, 5.589, 15.163], [2.071, 7.042, 17.295], [1.748, 0.269, 12.851], [10.185, 10.436, 16.625], [5.166, 0.495, 9.674], [8.171, 0.664, 12.549], [1.154, 8.824, 11.123], [2.452, 3.28, 17.078]]}, "run_times": ["melt and quench of 2 cells with the learned potential PET-MAD, 64 runs (164 atoms): 2,167 to 7,486 s each on 4 vCPUs (AMD EPYC, Intel Xeon).", "r²SCAN relaxation, 128 runs (164 atoms): 135 to 988 s each on 16 vCPUs (AMD EPYC, Intel Xeon).", "HSE06 single point, 4 runs (164 atoms): 730 to 1,393 s each on 16 vCPUs (AMD EPYC, Intel Xeon)."]}